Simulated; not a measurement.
{"formula": "BaV8O16", "space_group": "P-1", "property": "magnetic ground state among collinear orders", "method": {"name": "r²SCAN+U (U = 1 eV on V)", "program": "dft", "known_error": "On oxides and halides with a U in our tests, it told rightly whether a magnet has a net moment or is an antiferromagnet in 158 of 184, missed measured ordered moments by 0.3 μB on average, and gave an order to 10 of 11 that really have none."}, "notes": ["The moments are spins alone, and a site's is that within a sphere whose radius is about 0.4 of its atom's shortest bond.", "A label such as V1 counts that element's sites, in the structure's order.", "In our tests on oxides, the gap in r²SCAN with a U missed measured ones by 0.5 eV on average, and was about as often too wide as too narrow."], "caution": "Some of these results are doubtful; see the notes after them.", "structure": {"cell": {"a": 6.013, "b": 7.063, "c": 7.161, "alpha": 87.24, "beta": 78.24, "gamma": 77.89}, "sites": [["Ba", "1a", 0, 0, 0], ["V", "2i", 0.0845, 0.5021, 0.1793], ["V", "2i", 0.1723, 0.8153, 0.5005], ["V", "2i", 0.3361, 0.1856, 0.4884], ["V", "2i", 0.4202, 0.4881, 0.8209], ["O", "2i", 0.0229, 0.296, 0.6352], ["O", "2i", 0.1454, 0.0407, 0.3585], ["O", "2i", 0.1609, 0.6371, 0.7044], ["O", "2i", 0.1613, 0.3537, 0.9613], ["O", "2i", 0.3218, 0.644, 0.0525], ["O", "2i", 0.3266, 0.367, 0.3008], ["O", "2i", 0.348, 0.9557, 0.6388], ["O", "2i", 0.4794, 0.7009, 0.3798]], "relaxed_in": "r²SCAN+U (U = 1 eV on V)", "starting_structure": "a calculated one from the Alexandria database"}, "values": {"magnetic_order": "ferromagnetic", "kind_of_order_is_decided_in_this_method": false, "net_moment_μB_per_formula_unit": 10.0, "magnetisation_T": 0.4, "site_moments_μB": {"V1": 0.86, "V2": 0.86, "V3": 0.88, "V4": 1.4, "O1": -0.04, "O2": -0.03, "O3": -0.05, "O4": -0.04, "O6": -0.06, "O8": -0.04}, "list_of_orders": [{"order": "parallel spins", "energy_meV_per_magnetic_atom": 0}, {"order": "spins opposed in none of the V1–V4 pairs at 2.92 Å, all of the V1–V1 pairs at 2.95 Å, none of the V3–V3 pairs at 2.95 Å, all of the V1–V2 pairs at 3.49 Å and all of the V1–V3 pairs at 3.55 Å", "energy_meV_per_magnetic_atom": 3.4}, {"order": "spins opposed in none of the V1–V4 pairs at 2.92 Å, none of the V1–V1 pairs at 2.95 Å, all of the V3–V3 pairs at 2.95 Å, none of the V1–V2 pairs at 3.49 Å and none of the V1–V3 pairs at 3.55 Å", "energy_meV_per_magnetic_atom": 3.5}, {"order": "spins opposed in all of the V1–V4 pairs at 2.92 Å, all of the V1–V1 pairs at 2.95 Å, none of the V3–V3 pairs at 2.95 Å, none of the V1–V2 pairs at 3.49 Å and none of the V1–V3 pairs at 3.55 Å", "energy_meV_per_magnetic_atom": 6.9}]}, "ground_state": {"method": "r²SCAN+U", "program": "dft", "energy_above_hull_meV_per_atom": 5}, "notes_on_the_results": {"notes": ["By their coarse meshes of k-points, the list's energies can be several meV off.", "The magnetic order is undecided, since the lowest states are too close to rank with confidence. One of them has opposed spins and no net moment, and the values are for another.", "This is the lowest state found from 45 collinear starts. The list's distances and energies, per V, are from rougher runs with fewer k-points, on the structure relaxed from parallel spins. With the two compared states relaxed and with the full k-points, the best other state lies 0.7 meV per V higher. The best other state turns over less often than the simplest orders do, as with two layers up and two down. Against parallel spins, one of the simplest lies at +3.5 meV per V with the full k-points, and any that had only a rougher run may lie lower. The gap depends on the order: in r²SCAN+U and on the same k-points, another state, with opposed spins and no net moment, has a gap that is 0.25 eV wider. The list leaves out further states, from +4.5 up.", "The electrons with a U may settle in several states, and this is the lowest that a search found in this cell."]}}